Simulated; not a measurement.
{"formula": "V2WO8", "space_group": "Cm", "property": "surface energy and band edges", "of": {"face": "(0 1 0)", "termination": "V2WO8, with V2WO8 at 1.83 Å beneath it as cut"}, "method": {"name": "r²SCAN on a slab, with HSE06 for the band edges that are marked so", "program": "dft", "known_error": "In our tests on ten faces, ionisation energies were on average 0.4 eV off in HSE06 and 0.8 in r²SCAN, and up to 1.1 and 1.7 too low (MgO), and seven faces' affinities 0.3 and 0.4 eV off on average, and up to 0.9 and 1.2; the surface energy is untested."}, "notes": ["The band edges are the crystal's own, and leave out the face's states in the gap.", "The cut breaks 5.1 V–O (1.91 Å) and 2.6 W–O (1.87 Å) bonds per nm², for the two new faces together.", "The slab is bare and stoichiometric. A learned potential (PET-OMat) chose its cut and starting positions, from which r²SCAN relaxed it, with its middle held. A reconstruction may have been missed.", "The values leave out spin–orbit coupling.", "The remaining notes are on the crystal's structure and ground state.", "The gap in r²SCAN is typically 20 to 30% too narrow, by our tests."], "caution": "Some of these results are doubtful; see the notes after them.", "values": {"surface_energy_J_per_m2": 0.8, "ionisation_energy_eV": 7.99, "electron_affinity_eV": 6.37, "ionisation_energy_hse06_eV": 8.71, "electron_affinity_hse06_eV": 6.04, "gap_at_face_eV": 0.67, "filled_surface_states_above_valence_top_eV": 0.94, "tensile_surface_stress_averaged_over_directions_N_per_m": 1.9, "outer_atoms_move_out_from_slab_middle_A": {"O": {"least": -0.03, "greatest": 0.61}, "V": -0.2, "W": -0.01}}, "structure": {"cell": {"a": 18.967, "b": 3.665, "c": 4.107, "beta": 90.12}, "sites": [["V", "2a", 0, 0, 0], ["V", "2a", 0.3792, 0, 0.2066], ["W", "2a", 0.1899, 0, 0.0252], ["O", "2a", 0.0007, 0, 0.6158], ["O", "2a", 0.0908, 0, 0.0978], ["O", "2a", 0.1898, 0, 0.6052], ["O", "2a", 0.2884, 0, 0.1023], ["O", "2a", 0.3777, 0, 0.5907], ["O", "2a", 0.4806, 0, 0.0955], ["O", "2a", 0.6894, 0, 0.1147], ["O", "2a", 0.8981, 0, 0.112]], "relaxed_in": "r²SCAN", "starting_structure": "a calculated one from the Alexandria database", "slab": {"atoms": 99, "thickness_A": 16.5, "surface_cell": {"a": 4.11, "b": 18.97, "gamma": 90.1}}}, "ground_state": {"method": "r²SCAN", "program": "dft", "energy_above_hull_meV_per_atom": 23, "magnetic_order": "none"}, "notes_on_the_results": {"notes": ["The surface stress isn't converged with thickness: a thinner slab gives 2.4 N/m."]}, "run_times": {"this_property": ["The learned potential PET-OMat, first guess at the structure, which DFT may not use (11 atoms): 11 s on 4 vCPUs (AMD EPYC).", "The learned potential PET-OMat, screening and relaxations of candidate slabs, 3 runs (at most 128 atoms): from 95 s (1 face) to 6.5 min (14 faces) on 16 vCPUs, summing to 11 min.", "r²SCAN single point, 9 runs: from 12 s (11 atoms, 266 k-points) to 2.8 min (55 atoms, 90 k-points, cell with vacuum) on 16 vCPUs (AMD EPYC), summing to 11 min.", "r²SCAN single point, 4 runs (11 atoms): from 13 s (140 k-points) to 1.7 min (1,440 k-points) on 4 vCPUs, summing to 2.5 min.", "r²SCAN relaxation in a fixed cell, 2 runs (4 k-points, cell with vacuum, 9 steps): 40 s (66 atoms) and 65 s (99 atoms) on 16 vCPUs (AMD EPYC).", "r²SCAN single point with band energies (99 atoms, 14 k-points, bands at 16 k-points, cell with vacuum): 3.0 min on 16 vCPUs (AMD EPYC).", "r²SCAN single point with band energies, 2 runs (11 atoms, bands at 1 k-point): 9 s (64 k-points) and 10 s (60 k-points) on 4 vCPUs (AMD EPYC).", "HSE06 single point with band energies (11 atoms, 64 k-points, bands at 5 k-points): 29 s on 16 vCPUs (AMD EPYC).", "HSE06 single point (66 atoms, 4 k-points, cell with vacuum): 17 min on 16 vCPUs (AMD EPYC).", "Together these used 12 vCPU-hours.", "These runs were for 3 cuts of its faces together."]}}